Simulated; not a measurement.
{"series": "Ta on Ga in InGaZnO₄", "what_changes": "the dopant's concentration, and with it the shape of its ordered array", "about": "These values are gathered from the members' own records, and the series may have further members that aren't given here. A pair of members is compared in the methods that have both. The methods disagree on it if two put it in opposite orders, each by more than any stated margin, and it's otherwise too close to tell if one is within that margin. Signs are counted likewise. A percentage is null where the mean size is within the margin. Agreement between methods doesn't show that they're right.", "quantities": [{"quantity": "free electrons for each dopant, with holes negative", "methods_and_checks": ["Plane-wave PAW calculations in VASP 6.6.1 (our patched build) of ordered supercells with the undoped lattice, on r²SCAN's structures (with rVV10 in a layered host), with no spin–orbit coupling. Our own script unfolds their bands onto the host's."], "members": [{"member": "4% of the Ga sites (4.9×10²⁰ cm⁻³)", "r²SCAN": 2.0, "TASK": 2.0, "LAK": 2.0}, {"member": "6.25% of the Ga sites (7.7×10²⁰ cm⁻³)", "r²SCAN": 2.0, "TASK": 2.0, "LAK": 2.0}, {"member": "11.1% of the Ga sites (1.4×10²¹ cm⁻³)", "note": "Another site or form lies close, and the other methods might prefer it.", "HSE06": 2.0, "r²SCAN": 2.0, "TASK": 2.0, "LAK": 2.0}, {"member": "25% of the Ga sites (3.1×10²¹ cm⁻³)", "note": "It lowers its site's symmetry to the point group m. Another site or form lies close, and the other methods might prefer it. In HSE06, r²SCAN, TASK and LAK it has a moment. In TASK and LAK its carriers are neither clearly free nor clearly bound.", "HSE06": 1.0, "r²SCAN": 1.0}], "agreement": {"margin": 0.15, "all methods": {"on_each_member's_sign": {"agree": 4, "disagree": 0}, "on_each_pair's_order": {"agree": 1, "disagree": 0, "too_close_to_tell": 3}}, "TASK against r²SCAN": {"on_each_member's_sign": {"agree": 3, "disagree": 0}, "on_each_pair's_order": {"agree": 0, "disagree": 0, "too_close_to_tell": 3}, "mean_difference": 0.0, "mean_absolute_difference_as_percent_of_the_mean_size": 0.0, "mean_absolute_difference_in_changes_between_members_as_percent_of_their_mean_size": null}, "LAK against r²SCAN": {"on_each_member's_sign": {"agree": 3, "disagree": 0}, "on_each_pair's_order": {"agree": 0, "disagree": 0, "too_close_to_tell": 3}, "mean_difference": 0.0, "mean_absolute_difference_as_percent_of_the_mean_size": 0.0, "mean_absolute_difference_in_changes_between_members_as_percent_of_their_mean_size": null}, "HSE06 against r²SCAN": {"on_each_member's_sign": {"agree": 2, "disagree": 0}, "on_each_pair's_order": {"agree": 1, "disagree": 0}, "mean_difference": 0.0, "mean_absolute_difference_as_percent_of_the_mean_size": 0.0, "mean_absolute_difference_in_changes_between_members_as_percent_of_their_mean_size": 0.0}}}, {"quantity": "the change in the gap between the host's band edges, at the undoped lattice, in eV", "methods_and_checks": ["Plane-wave PAW calculations in VASP 6.6.1 (our patched build) of ordered supercells with the undoped lattice, on r²SCAN's structures (with rVV10 in a layered host), with no spin–orbit coupling. Our own script unfolds their bands onto the host's. None of these functionals has the carriers' dynamical screening, which narrows a real doped crystal's gap, and only the hybrid has part of their exchange. The gap's narrowing by carriers missed our check: for Si in β-Ga₂O₃ and Zn in GaAs, HSE06 gave only about 12% of that inferred from measurements, and the meta-GGAs about 5%. For 11 isovalent dopants in tetrahedral hosts and In₂O₃, HSE06's change of gap, with the lattice free, always had the measured sign, and a median error of 0.02 eV, or 18% (15 to 34% in the meta-GGAs). It missed our check on the differences between one host's dopants. The array's shape matters. For 147 dopants in two shapes of cell, scaled to one concentration, r²SCAN's change of gap differed by a median of 0.012 eV (28% of it), and for one in ten by over 0.04 eV, or more than its own size. The edges are the host's own, at 0.33 of the way from Γ to Z and at Γ, and each is the mean of any states that the dopant splits, at one k-point of the cell. Its own states, a split-off one or another valley may lie further into the gap."], "members": [{"member": "4% of the Ga sites (4.9×10²⁰ cm⁻³)", "r²SCAN": -0.007, "TASK": -0.034, "LAK": 0.0}, {"member": "6.25% of the Ga sites (7.7×10²⁰ cm⁻³)", "r²SCAN": 0.018, "TASK": -0.025, "LAK": 0.031}, {"member": "11.1% of the Ga sites (1.4×10²¹ cm⁻³)", "note": "Another site or form lies close, and the other methods might prefer it.", "HSE06": -0.137, "r²SCAN": 0.075, "TASK": 0.023, "LAK": 0.098}, {"member": "25% of the Ga sites (3.1×10²¹ cm⁻³)", "note": "It lowers its site's symmetry to the point group m. Another site or form lies close, and the other methods might prefer it. In HSE06, r²SCAN, TASK and LAK it has a moment. In TASK and LAK its carriers are neither clearly free nor clearly bound.", "HSE06": -0.207, "r²SCAN": 0.088, "TASK": -0.018, "LAK": 0.092}], "agreement": {"margin": 0.01, "all methods": {"on_each_member's_sign": {"agree": 0, "disagree": 3, "too_close_to_tell": 1}, "on_each_pair's_order": {"agree": 3, "disagree": 1, "too_close_to_tell": 2}}, "TASK against r²SCAN": {"on_each_member's_sign": {"agree": 1, "disagree": 2, "too_close_to_tell": 1}, "on_each_pair's_order": {"agree": 3, "disagree": 1, "too_close_to_tell": 2}, "mean_difference": -0.057, "mean_absolute_difference_as_percent_of_the_mean_size": 121.3, "mean_absolute_difference_in_changes_between_members_as_percent_of_their_mean_size": 71.9}, "LAK against r²SCAN": {"on_each_member's_sign": {"agree": 3, "disagree": 0, "too_close_to_tell": 1}, "on_each_pair's_order": {"agree": 5, "disagree": 0, "too_close_to_tell": 1}, "mean_difference": 0.0118, "mean_absolute_difference_as_percent_of_the_mean_size": 25.0, "mean_absolute_difference_in_changes_between_members_as_percent_of_their_mean_size": 18.4}, "HSE06 against r²SCAN": {"on_each_member's_sign": {"agree": 0, "disagree": 2}, "on_each_pair's_order": {"agree": 0, "disagree": 1}, "mean_difference": -0.254, "mean_absolute_difference_as_percent_of_the_mean_size": 311.0, "mean_absolute_difference_in_changes_between_members_as_percent_of_their_mean_size": 638.5}}}, {"quantity": "the change in the gap once the lattice is free, in eV", "methods_and_checks": ["Plane-wave PAW calculations in VASP 6.6.1 (our patched build) of ordered supercells with the undoped lattice, on r²SCAN's structures (with rVV10 in a layered host), with no spin–orbit coupling. Our own script unfolds their bands onto the host's. None of these functionals has the carriers' dynamical screening, which narrows a real doped crystal's gap, and only the hybrid has part of their exchange. The gap's narrowing by carriers missed our check: for Si in β-Ga₂O₃ and Zn in GaAs, HSE06 gave only about 12% of that inferred from measurements, and the meta-GGAs about 5%. For 11 isovalent dopants in tetrahedral hosts and In₂O₃, HSE06's change of gap, with the lattice free, always had the measured sign, and a median error of 0.02 eV, or 18% (15 to 34% in the meta-GGAs). It missed our check on the differences between one host's dopants. The array's shape matters. For 147 dopants in two shapes of cell, scaled to one concentration, r²SCAN's change of gap differed by a median of 0.012 eV (28% of it), and for one in ten by over 0.04 eV, or more than its own size. The edges are the host's own, at 0.33 of the way from Γ to Z and at Γ, and each is the mean of any states that the dopant splits, at one k-point of the cell. Its own states, a split-off one or another valley may lie further into the gap. To that is added the undoped host's change of gap, in r²SCAN, under the strain that would free the doped cell."], "members": [{"member": "4% of the Ga sites (4.9×10²⁰ cm⁻³)", "r²SCAN": -0.037, "TASK": -0.064, "LAK": -0.029}, {"member": "6.25% of the Ga sites (7.7×10²⁰ cm⁻³)", "r²SCAN": -0.028, "TASK": -0.071, "LAK": -0.015}, {"member": "11.1% of the Ga sites (1.4×10²¹ cm⁻³)", "note": "Another site or form lies close, and the other methods might prefer it.", "HSE06": -0.219, "r²SCAN": -0.008, "TASK": -0.06, "LAK": 0.015}, {"member": "25% of the Ga sites (3.1×10²¹ cm⁻³)", "note": "It lowers its site's symmetry to the point group m. Another site or form lies close, and the other methods might prefer it. In HSE06, r²SCAN, TASK and LAK it has a moment. In TASK and LAK its carriers are neither clearly free nor clearly bound.", "HSE06": -0.342, "r²SCAN": -0.047, "TASK": -0.153, "LAK": -0.042}], "agreement": {"margin": 0.01, "all methods": {"on_each_member's_sign": {"agree": 3, "disagree": 1}, "on_each_pair's_order": {"agree": 3, "disagree": 0, "too_close_to_tell": 3}}, "TASK against r²SCAN": {"on_each_member's_sign": {"agree": 3, "disagree": 0, "too_close_to_tell": 1}, "on_each_pair's_order": {"agree": 3, "disagree": 0, "too_close_to_tell": 3}, "mean_difference": -0.057, "mean_absolute_difference_as_percent_of_the_mean_size": 190.0, "mean_absolute_difference_in_changes_between_members_as_percent_of_their_mean_size": 195.2}, "LAK against r²SCAN": {"on_each_member's_sign": {"agree": 3, "disagree": 0, "too_close_to_tell": 1}, "on_each_pair's_order": {"agree": 4, "disagree": 0, "too_close_to_tell": 2}, "mean_difference": 0.0122, "mean_absolute_difference_as_percent_of_the_mean_size": 40.8, "mean_absolute_difference_in_changes_between_members_as_percent_of_their_mean_size": 46.8}, "HSE06 against r²SCAN": {"on_each_member's_sign": {"agree": 1, "disagree": 0, "too_close_to_tell": 1}, "on_each_pair's_order": {"agree": 1, "disagree": 0}, "mean_difference": -0.253, "mean_absolute_difference_as_percent_of_the_mean_size": 920.0, "mean_absolute_difference_in_changes_between_members_as_percent_of_their_mean_size": 215.4}}}, {"quantity": "the Fermi level's depth into the conduction band, in eV", "methods_and_checks": ["Plane-wave PAW calculations in VASP 6.6.1 (our patched build) of ordered supercells with the undoped lattice, on r²SCAN's structures (with rVV10 in a layered host), with no spin–orbit coupling. Our own script unfolds their bands onto the host's. The rise of the absorption edge, or of the Fermi level over the valence edge, missed our check: for 10 donors in oxides and GaN, HSE06's was always above the measured one, by a median of 0.24 eV, or 82%, and the meta-GGAs' by 0.23 to 0.29 eV. It had the right order in 39 of the 41 pairs of one lab's samples that differ by over 0.05 eV. Between two shapes of cell, for 120 donors and acceptors in r²SCAN, the dopant's effect on the Fermi level differed by a median of 0.006 eV (2% of its depth), and for one in ten by over 0.04 eV (9%). Its effect on the mass differed by under 4% of the mass for nine in ten."], "members": [{"member": "4% of the Ga sites (4.9×10²⁰ cm⁻³)", "r²SCAN": 1.116, "TASK": 1.041, "LAK": 1.086}, {"member": "6.25% of the Ga sites (7.7×10²⁰ cm⁻³)", "r²SCAN": 1.382, "TASK": 1.295, "LAK": 1.351}, {"member": "11.1% of the Ga sites (1.4×10²¹ cm⁻³)", "note": "Another site or form lies close, and the other methods might prefer it.", "HSE06": 1.914, "r²SCAN": 1.8, "LAK": 1.77}, {"member": "25% of the Ga sites (3.1×10²¹ cm⁻³)", "note": "It lowers its site's symmetry to the point group m. Another site or form lies close, and the other methods might prefer it. In HSE06, r²SCAN, TASK and LAK it has a moment. In TASK and LAK its carriers are neither clearly free nor clearly bound.", "HSE06": 2.112}], "agreement": {"margin": 0.03, "all methods": {"on_each_member's_sign": {"agree": 3, "disagree": 0}, "on_each_pair's_order": {"agree": 3, "disagree": 0}}, "LAK against r²SCAN": {"on_each_member's_sign": {"agree": 3, "disagree": 0}, "on_each_pair's_order": {"agree": 3, "disagree": 0}, "mean_difference": -0.0303, "mean_absolute_difference_as_percent_of_the_mean_size": 2.1, "mean_absolute_difference_in_changes_between_members_as_percent_of_their_mean_size": 0.1}, "TASK against r²SCAN": {"on_each_member's_sign": {"agree": 2, "disagree": 0}, "on_each_pair's_order": {"agree": 1, "disagree": 0}, "mean_difference": -0.081, "mean_absolute_difference_as_percent_of_the_mean_size": 6.5, "mean_absolute_difference_in_changes_between_members_as_percent_of_their_mean_size": 4.5}}}, {"quantity": "the electrons' optical mass, in free electron masses", "methods_and_checks": ["Plane-wave PAW calculations in VASP 6.6.1 (our patched build) of ordered supercells with the undoped lattice, on r²SCAN's structures (with rVV10 in a layered host), with no spin–orbit coupling. Our own script unfolds their bands onto the host's. The masses missed our check against measured plasma energies: for 10 pairs of host and dopant, HSE06's median error was 32%, and the meta-GGAs' 19 to 34%. In HSE06, Mo in In₂O₃ got no mass, and counts as a miss. P in Ge was within 1%, Sn in In₂O₃ about 10% too light, C in GaAs 45% too heavy, and Nb in SrTiO₃ 65% too light. Two labs' masses for Al in ZnO themselves differ by a factor of 1.8. Between two shapes of cell, for 120 donors and acceptors in r²SCAN, the dopant's effect on the Fermi level differed by a median of 0.006 eV (2% of its depth), and for one in ten by over 0.04 eV (9%). Its effect on the mass differed by under 4% of the mass for nine in ten."], "members": [{"member": "4% of the Ga sites (4.9×10²⁰ cm⁻³)", "r²SCAN": 0.418, "TASK": 0.422, "LAK": 0.421}, {"member": "6.25% of the Ga sites (7.7×10²⁰ cm⁻³)", "r²SCAN": 0.507, "TASK": 0.531, "LAK": 0.507}, {"member": "11.1% of the Ga sites (1.4×10²¹ cm⁻³)", "note": "Another site or form lies close, and the other methods might prefer it.", "HSE06": 0.605, "r²SCAN": 0.647, "LAK": 0.639}, {"member": "25% of the Ga sites (3.1×10²¹ cm⁻³)", "note": "It lowers its site's symmetry to the point group m. Another site or form lies close, and the other methods might prefer it. In HSE06, r²SCAN, TASK and LAK it has a moment. In TASK and LAK its carriers are neither clearly free nor clearly bound.", "HSE06": 0.635}], "agreement": {"margin": 0.05, "all methods": {"on_each_member's_sign": {"agree": 3, "disagree": 0}, "on_each_pair's_order": {"agree": 3, "disagree": 0}}, "LAK against r²SCAN": {"on_each_member's_sign": {"agree": 3, "disagree": 0}, "on_each_pair's_order": {"agree": 3, "disagree": 0}, "mean_difference": -0.00167, "mean_absolute_difference_as_percent_of_the_mean_size": 0.7, "mean_absolute_difference_in_changes_between_members_as_percent_of_their_mean_size": 4.8}, "TASK against r²SCAN": {"on_each_member's_sign": {"agree": 2, "disagree": 0}, "on_each_pair's_order": {"agree": 1, "disagree": 0}, "mean_difference": 0.014, "mean_absolute_difference_as_percent_of_the_mean_size": 3.0, "mean_absolute_difference_in_changes_between_members_as_percent_of_their_mean_size": 22.5}}}, {"quantity": "the electrons' optical mass over that of the undoped host's rigid bands with as many, less one, in %", "methods_and_checks": ["Plane-wave PAW calculations in VASP 6.6.1 (our patched build) of ordered supercells with the undoped lattice, on r²SCAN's structures (with rVV10 in a layered host), with no spin–orbit coupling. Our own script unfolds their bands onto the host's. Between two shapes of cell, for 120 donors and acceptors in r²SCAN, the dopant's effect on the Fermi level differed by a median of 0.006 eV (2% of its depth), and for one in ten by over 0.04 eV (9%). Its effect on the mass differed by under 4% of the mass for nine in ten."], "members": [{"member": "4% of the Ga sites (4.9×10²⁰ cm⁻³)", "r²SCAN": 1.0, "TASK": 0.0, "LAK": 1.0}, {"member": "6.25% of the Ga sites (7.7×10²⁰ cm⁻³)", "r²SCAN": 2.0, "TASK": 5.0, "LAK": 3.0}, {"member": "11.1% of the Ga sites (1.4×10²¹ cm⁻³)", "note": "Another site or form lies close, and the other methods might prefer it.", "HSE06": -2.0, "r²SCAN": 2.0, "LAK": 2.0}, {"member": "25% of the Ga sites (3.1×10²¹ cm⁻³)", "note": "It lowers its site's symmetry to the point group m. Another site or form lies close, and the other methods might prefer it. In HSE06, r²SCAN, TASK and LAK it has a moment. In TASK and LAK its carriers are neither clearly free nor clearly bound.", "HSE06": 0.0}], "agreement": {"margin": 8.0, "all methods": {"on_each_member's_sign": {"agree": 0, "disagree": 0, "too_close_to_tell": 3}, "on_each_pair's_order": {"agree": 0, "disagree": 0, "too_close_to_tell": 3}}, "LAK against r²SCAN": {"on_each_member's_sign": {"agree": 0, "disagree": 0, "too_close_to_tell": 3}, "on_each_pair's_order": {"agree": 0, "disagree": 0, "too_close_to_tell": 3}, "mean_difference": 0.333, "mean_absolute_difference_as_percent_of_the_mean_size": null, "mean_absolute_difference_in_changes_between_members_as_percent_of_their_mean_size": null}, "TASK against r²SCAN": {"on_each_member's_sign": {"agree": 0, "disagree": 0, "too_close_to_tell": 2}, "on_each_pair's_order": {"agree": 0, "disagree": 0, "too_close_to_tell": 1}, "mean_difference": 1.0, "mean_absolute_difference_as_percent_of_the_mean_size": null, "mean_absolute_difference_in_changes_between_members_as_percent_of_their_mean_size": null}}}, {"quantity": "the rise of the vertical absorption edge with electrons, at the undoped lattice, in eV", "methods_and_checks": ["Plane-wave PAW calculations in VASP 6.6.1 (our patched build) of ordered supercells with the undoped lattice, on r²SCAN's structures (with rVV10 in a layered host), with no spin–orbit coupling. Our own script unfolds their bands onto the host's. None of these functionals has the carriers' dynamical screening, which narrows a real doped crystal's gap, and only the hybrid has part of their exchange. The rise of the absorption edge, or of the Fermi level over the valence edge, missed our check: for 10 donors in oxides and GaN, HSE06's was always above the measured one, by a median of 0.24 eV, or 82%, and the meta-GGAs' by 0.23 to 0.29 eV. It had the right order in 39 of the 41 pairs of one lab's samples that differ by over 0.05 eV."], "members": [{"member": "4% of the Ga sites (4.9×10²⁰ cm⁻³)", "r²SCAN": 1.111, "TASK": 1.009, "LAK": 1.088}, {"member": "6.25% of the Ga sites (7.7×10²⁰ cm⁻³)", "r²SCAN": 1.419, "TASK": 1.297, "LAK": 1.401}, {"member": "11.1% of the Ga sites (1.4×10²¹ cm⁻³)", "note": "Another site or form lies close, and the other methods might prefer it.", "HSE06": 1.779, "r²SCAN": 1.877, "LAK": 1.87}, {"member": "25% of the Ga sites (3.1×10²¹ cm⁻³)", "note": "It lowers its site's symmetry to the point group m. Another site or form lies close, and the other methods might prefer it. In HSE06, r²SCAN, TASK and LAK it has a moment. In TASK and LAK its carriers are neither clearly free nor clearly bound.", "HSE06": 1.895}], "agreement": {"margin": 0.03, "all methods": {"on_each_member's_sign": {"agree": 3, "disagree": 0}, "on_each_pair's_order": {"agree": 3, "disagree": 0}}, "LAK against r²SCAN": {"on_each_member's_sign": {"agree": 3, "disagree": 0}, "on_each_pair's_order": {"agree": 3, "disagree": 0}, "mean_difference": -0.016, "mean_absolute_difference_as_percent_of_the_mean_size": 1.1, "mean_absolute_difference_in_changes_between_members_as_percent_of_their_mean_size": 2.1}, "TASK against r²SCAN": {"on_each_member's_sign": {"agree": 2, "disagree": 0}, "on_each_pair's_order": {"agree": 1, "disagree": 0}, "mean_difference": -0.112, "mean_absolute_difference_as_percent_of_the_mean_size": 8.9, "mean_absolute_difference_in_changes_between_members_as_percent_of_their_mean_size": 6.5}}}, {"quantity": "the lattice's mean linear strain over the dopants' density, in Å³", "methods_and_checks": ["r²SCAN in VASP 6.6.1 (our patched build): the stress of an ordered supercell, relaxed at the undoped lattice, over the host's stiffness. Against measured lattices, for 17 dopants in Si, Ge, diamond, GaAs, GaSb and two oxides, the median error in the strain over the dopants' density was 0.25 Å³, or 9%, with every sign right, which passed our check. In those oxides, Nb's in SrTiO₃ was 1% too large, and Sn's in In₂O₃ 37% too small. It has no layered host."], "members": [{"member": "4% of the Ga sites (4.9×10²⁰ cm⁻³)", "r²SCAN": 5.74}, {"member": "6.25% of the Ga sites (7.7×10²⁰ cm⁻³)", "r²SCAN": 5.68}, {"member": "11.1% of the Ga sites (1.4×10²¹ cm⁻³)", "note": "Another site or form lies close, and the other methods might prefer it.", "r²SCAN": 5.67}, {"member": "25% of the Ga sites (3.1×10²¹ cm⁻³)", "note": "It lowers its site's symmetry to the point group m. Another site or form lies close, and the other methods might prefer it. In HSE06, r²SCAN, TASK and LAK it has a moment. In TASK and LAK its carriers are neither clearly free nor clearly bound.", "r²SCAN": 4.09}]}]}